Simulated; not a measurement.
{"formula": "Tb3WO6(BO3)", "space_group": "P6_3", "property": "surface energy and band edges", "of": {"face": "(1 1 -2 1)", "terminations": ["B (out of O2B), with O at 0.22 Å beneath it as cut", "2 O (out of O2B), with WO3 at 0.49 Å beneath it as cut"]}, "method": {"name": "r²SCAN on a slab", "program": "our DFT code"}, "notes": ["The cut shares one plane's atoms unevenly between the two sides, and a face that ends in a whole plane can have very different values.", "The cut breaks 13.0 Tb–O (2.26 to 2.60 Å), 2.0 W–O (1.87 to 1.98 Å) and 1.0 B–O (1.37 Å) bonds per nm², for the two new faces together.", "The slab's two sides differ, so its energy and stress are their means, and any pair of numbers is in the order of the terminations.", "The slab is bare and stoichiometric. A learned potential (PET-OMat) chose its cut.", "The values leave out spin–orbit coupling.", "The remaining notes are on the crystal's structure and ground state.", "Tb is calculated as trivalent, with its 4f electrons held in the core, so their moment and levels are left out. Its PAW file is pslibrary's, regenerated with an added f projector that was set by agreement with VASP.", "Tb's filled 4f level can really lie above the anions' bands, and narrow the gap greatly.", "The gap in r²SCAN is usually too narrow, unless a real 4f level lies inside it.", "The ground state's values with spin–orbit coupling are our DFT code's without it, plus the changes that VASP finds in r²SCAN, since our DFT code can't add it with our PAW files that hold 4f electrons in the core."], "caution": "Some of these results are doubtful; see the notes after them.", "structure": {"cell": {"a": 8.478, "c": 5.363}, "sites": [["Tb", "6c", 0.0833, 0.358, 0], ["W", "2b", "1/3", "2/3", 0.458], ["B", "2a", 0, 0, 0.3368], ["O", "6c", 0.0523, 0.181, 0.3462], ["O", "6c", 0.1337, 0.619, 0.2245], ["O", "6c", 0.1977, 0.7315, 0.6653]], "relaxed_in": "r²SCAN", "starting_structure": "a calculated one from the Materials Project", "slab": {"atoms": 168, "thickness_A": 20.0, "surface_cell": {"a": 10.03, "b": 10.03, "gamma": 94.1}}}, "values": {"mean_surface_energy_J_per_m2": null, "ionisation_energy_eV": null, "electron_affinity_eV": null}, "ground_state": {"method": "r²SCAN", "program": "our DFT code", "energy_above_hull_meV_per_atom": 3, "magnetic_order_without_4f_moments": "none"}, "notes_on_the_results": {"notes": ["As cut, the slab has an electric field inside, from a polar cut or from charge that passes between its sides, and it wasn't relaxed. Another termination of this face needn't have one. Such a field tilts a slab's levels, and makes its energy depend on its thickness. So its figures are unreliable, and none is given as a value."], "on_the_method": {"known_error": "None applies, since it gives no value."}}, "run_times": {"this_property": ["The learned potential PET-OMat, first guess at the structure, which DFT may not use (28 atoms): 9 s on 4 vCPUs (AMD EPYC).", "The learned potential PET-OMat, screening and relaxations of candidate slabs, 5 runs: from 3.0 min (at most 128 atoms, 1 face) to 15 min (at most 128 atoms, 8 faces) on 16 vCPUs (AMD EPYC), summing to 37 min.", "Our DFT code, r²SCAN relaxation in a fixed cell, 6 runs (6 k-points, cell with vacuum): from 20 s (56 atoms, 9 steps) to 2.3 min (140 atoms, 6 steps) on 16 vCPUs, summing to 7.2 min.", "Our DFT code, r²SCAN single point, 19 runs: from 10 s (56 atoms, 6 k-points, cell with vacuum) to 17 min (168 atoms, 36 k-points, cell with vacuum) on 16 vCPUs, summing to 63 min.", "Our DFT code, r²SCAN single point, 4 runs (28 atoms): from 40 s (48 k-points) to 64 s (36 k-points) on 4 vCPUs (Intel Xeon), summing to 3.5 min.", "Our DFT code, r²SCAN single point with band energies, 3 runs (cell with vacuum): from 92 s (84 atoms, 12 k-points, bands at 22 k-points) to 4.7 min (140 atoms, 8 k-points, bands at 18 k-points) on 16 vCPUs (Intel Xeon), summing to 8.4 min.", "Our DFT code, r²SCAN single point with band energies (28 atoms, 36 k-points, bands at 1 k-point): 36 s on 4 vCPUs (Intel Xeon).", "Our DFT code, HSE06 single point with band energies (28 atoms, 36 k-points, bands at 2 k-points): 2.0 min on 16 vCPUs (AMD EPYC).", "Our DFT code, HSE06 single point, 3 runs (cell with vacuum): from 11 min (56 atoms, 6 k-points) to 32 min (84 atoms, 3 k-points) on 16 vCPUs (AMD EPYC), summing to 54 min.", "Together these used 46 vCPU-hours.", "These runs were for 7 cuts of its faces together."]}}